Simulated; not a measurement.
{"formula": "TlBa2PuO6", "space_group": "C2/m", "property": "electric field gradients and quadrupole couplings", "method": {"name": "r²SCAN+U (U = 1 eV on Pu)", "program": "dft", "known_error": "In our tests on 74 crystals, none a known magnet or with a U, 83 quadrupole couplings lay typically 10% from the measured ones, but small ones can be far off, and in four salts with nearly degenerate d orbitals Fe's Mössbauer splittings were mostly 1.6 to 3 times too large."}, "notes": ["The gradients are for atoms at rest. Vzz is the tensor's principal value of largest size. A coupling is the size of eQVzz/h, for the isotope's tabulated quadrupole moment Q (Stone, IAEA, INDC(NDS)-0833, 2021). A site's number counts its element's sites in the structure's order.", "Spin–orbit coupling is left out, which can move the gradients at and beside Tl and Pu. In our tests it moved some heavy elements' by next to nothing, and Bi's in Bi₂Se₃ by over half.", "We haven't compared a gradient at Tl with measurement, so the known error doesn't cover it.", "The gradients are those of the magnetic state, whose order, uneven filling of the orbitals or slight distortion can give a site a gradient or an asymmetry that the structure's symmetry forbids. Where it makes a site's atoms differ, the largest is given. An NQR line leaves out the hyperfine field of that order, which would split it.", "The remaining notes are on the crystal's structure and ground state.", "With spin–orbit coupling a gap in r²SCAN+U is usually too narrow, so it needn't be nearer the real one than the gap without.", "r²SCAN+U can choose the wrong magnetic order, or give one to a crystal that really has none."], "caution": "Some of these results are doubtful; see the notes after them.", "structure": {"cell": {"a": 10.807, "b": 6.185, "c": 6.457, "beta": 123.22}, "sites": [["Tl", "2a", 0, 0, 0], ["Ba", "4i", 0.2468, 0, 0.7322], ["Pu", "2d", 0, 0.5, 0.5], ["O", "4i", 0.2982, 0, 0.1867], ["O", "8j", 0.0685, 0.2736, 0.3608]], "relaxed_in": "r²SCAN+U (U = 1 eV on Pu)", "starting_structure": "a calculated one from the Alexandria database"}, "values": {"sites": {"Tl": {"Vzz_1e21_V_per_m2": -9.03, "asymmetry": 0.49}, "Ba": {"Vzz_1e21_V_per_m2": -9.23, "asymmetry": 0.89, "isotope": "137Ba", "quadrupole_coupling_size_MHz": 52.7, "highest_NQR_line_MHz": 29.6}, "Pu": {"Vzz_1e21_V_per_m2": null}, "O1": {"Vzz_1e21_V_per_m2": 5.24, "asymmetry": 0.27, "Vzz_axis": "towards a neighbouring Pu", "isotope": "17O", "quadrupole_coupling_size_MHz": 3.25, "highest_NQR_line_MHz": 0.961}, "O2": {"Vzz_1e21_V_per_m2": 4.94, "asymmetry": 0.06, "Vzz_axis": "towards a neighbouring Pu", "isotope": "17O", "quadrupole_coupling_size_MHz": 3.06, "highest_NQR_line_MHz": 0.916}}}, "ground_state": {"method": "r²SCAN+U", "program": "dft", "energy_above_hull_meV_per_atom": 60, "magnetic_order": "antiferromagnetic"}, "notes_on_the_results": {"notes": ["In 10²¹ V/m², Vzz comes out as −12.7 (asymmetry 0.13) at Pu. That isn't given as a value, since the f shell may be partly filled, and this calculation can't be relied on for which of its orbitals are filled.", "By Löwdin's projections, O1's p orbital along the axis of Vzz holds 1.47 electrons, and the two across it 1.63 each on average; O2's p orbital along the axis of Vzz holds 1.48 electrons, and the two across it 1.63 each on average. These counts move charge from anions to cations, so they compare only between sites with like neighbours, and to about 0.03 electron. In our tests an imbalance of under 0.2 electron followed the gradient poorly.", "Where the asymmetry is near 1, Vzz's sign and axis say little.", "The remaining notes are on the crystal's structure and ground state.", "The ground state's moments on plutonium are the spins alone, without the orbital moments that spin–orbit coupling brings. The real moments on plutonium, and their order, may be quite different, or they may vanish.", "The electrons with a U may settle in several states, and this is the lowest that a search found in this cell."]}, "run_times": {"this_property": ["r²SCAN+U single point with electric field gradients (20 atoms, 108 k-points, spin-polarised): 62 s on 16 vCPUs (Intel Xeon).", "r²SCAN+U single point (20 atoms, 108 k-points, spin-polarised): 30 s on 16 vCPUs (AMD EPYC).", "Together these used 25 vCPU-minutes."]}}